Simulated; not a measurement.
{"formula": "BaV(BO3)2", "space_group": "R-3", "property": "infrared spectrum", "method": {"name": "r²SCAN+U (U = 1 eV on V), from the harmonic vibrations at Γ and the Born charges, with those charges from Berry phases, and with the electronic permittivity in HSE06", "program": "dft", "known_error": "In our tests of r²SCAN on 200 measured infrared and Raman lines of 41 crystals, half of the frequencies were within 1.6% and nine in ten within 7%, soft ones worst, but no intensity was compared with a measurement; none of those tests was on a magnet."}, "notes": ["In our tests HSE06's electronic permittivity was 5% below the measured one in MnO, and 7 to 25% below PBEsol+U's in four oxides.", "By symmetry, the optical modes are 4Ag + 4Eg, seen in Raman spectra alone; and 5Au + 5Eu, seen in infrared spectra alone.", "Only a few kinds of bond are examined in naming a mode's motion, so it may also stretch others.", "The lines are at their harmonic, transverse frequencies. Stability away from Γ wasn't calculated. Intensities are areas, averaged over directions and for a mole of the formula as it's written. A relative one has the largest as 100, and is null where symmetry forbids the line. Brackets give the direction of the field that is absorbed. Only the main shares of the kinetic energy are given.", "The remaining notes are on the crystal's structure and ground state.", "r²SCAN+U can choose the wrong magnetic order, or give one to a crystal that really has none.", "A U can give moments to a compound with one d electron that really has none, as it does the metal SrVO₃, and VO₂, whose ions really pair."], "caution": "The crystal's structure or ground state is in some doubt; see the notes after the results.", "values": {"infrared_active_lines": 10, "strongest_line_cm-1": 1220, "its_intensity_km_per_mol": 8802, "total_intensity_km_per_mol": 14707, "highest_polar_longitudinal_frequency_cm-1": 1418, "lines": [{"frequency_cm-1": 95, "symmetry": "Au (∥ c)", "relative_intensity": 2, "raman_active": false, "kinetic_energy": "Ba 49%, O 40%"}, {"frequency_cm-1": 108, "symmetry": "Eu (⊥ c)", "relative_intensity": 2, "raman_active": false, "kinetic_energy": "Ba 55%, O 26%"}, {"frequency_cm-1": 118, "symmetry": "Ag", "relative_intensity": null, "raman_active": true, "kinetic_energy": "O 99%", "motion": "turns BO₃ groups"}, {"frequency_cm-1": 124, "symmetry": "Eg", "relative_intensity": null, "raman_active": true, "kinetic_energy": "O 90%", "motion": "shifts BO₃ groups"}, {"frequency_cm-1": 217, "symmetry": "Au (∥ c)", "relative_intensity": 0, "raman_active": false, "kinetic_energy": "O 92%", "motion": "turns BO₃ groups"}, {"frequency_cm-1": 280, "symmetry": "Eu (⊥ c)", "relative_intensity": 6, "raman_active": false, "kinetic_energy": "O 96%", "motion": "turns BO₃ groups"}, {"frequency_cm-1": 303, "symmetry": "Eg", "relative_intensity": null, "raman_active": true, "kinetic_energy": "O 98%", "motion": "turns BO₃ groups"}, {"frequency_cm-1": 343, "symmetry": "Eu (⊥ c)", "relative_intensity": 42, "raman_active": false, "kinetic_energy": "V 60%, O 39%"}, {"frequency_cm-1": 390, "symmetry": "Ag", "relative_intensity": null, "raman_active": true, "kinetic_energy": "O 71%, B 29%", "motion": "shifts BO₃ groups"}, {"frequency_cm-1": 420, "symmetry": "Au (∥ c)", "relative_intensity": 6, "raman_active": false, "kinetic_energy": "V 73%, O 17%", "motion": "stretches V–O"}, {"frequency_cm-1": 611, "symmetry": "Eu (⊥ c)", "relative_intensity": 3, "raman_active": false, "kinetic_energy": "O 84%", "motion": "bends BO₃ groups"}, {"frequency_cm-1": 618, "symmetry": "Eg", "relative_intensity": null, "raman_active": true, "kinetic_energy": "O 87%", "motion": "bends BO₃ groups"}, {"frequency_cm-1": 722, "symmetry": "Au (∥ c)", "relative_intensity": 4, "raman_active": false, "kinetic_energy": "B 77%, O 22%", "motion": "bends BO₃ groups"}, {"frequency_cm-1": 746, "symmetry": "Ag", "relative_intensity": null, "raman_active": true, "kinetic_energy": "B 70%, O 30%", "motion": "bends BO₃ groups"}, {"frequency_cm-1": 1012, "symmetry": "Au (∥ c)", "relative_intensity": 2, "raman_active": false, "kinetic_energy": "O 99%", "motion": "stretches B–O symmetrically"}, {"frequency_cm-1": 1035, "symmetry": "Ag", "relative_intensity": null, "raman_active": true, "kinetic_energy": "O 100%", "motion": "stretches B–O symmetrically"}, {"frequency_cm-1": 1184, "symmetry": "Eg", "relative_intensity": null, "raman_active": true, "kinetic_energy": "B 75%, O 25%", "motion": "stretches B–O antisymmetrically"}, {"frequency_cm-1": 1220, "symmetry": "Eu (⊥ c)", "relative_intensity": 100, "raman_active": false, "kinetic_energy": "B 75%, O 24%", "motion": "stretches B–O antisymmetrically"}]}, "structure": {"cell": {"a": 5.019, "c": 16.246}, "sites": [["Ba", "3a", 0, 0, 0], ["V", "3b", 0, 0, 0.5], ["B", "6c", 0, 0, 0.2321], ["O", "18f", 0.0218, 0.4733, 0.9029]], "relaxed_in": "r²SCAN+U (U = 1 eV on V)", "starting_structure": "a calculated one from the Alexandria database"}, "ground_state": {"method": "r²SCAN+U", "program": "dft", "energy_above_hull_meV_per_atom": 41, "magnetic_order": "ferromagnetic", "kind_of_order_is_decided_in_this_method": false}, "notes_on_the_results": {"notes": ["The Born charges, as means over directions and each element's atoms, are 2.85 for Ba, 5.47 for V, 2.73 for B and −2.29 for O. A line's dipole needn't follow from the mean Born charges, since their principal values run from 4.18 to 6.11 for V, from 0.54 to 3.82 for B and from −3.97 to −1.14 for O.", "The remaining notes are on the crystal's structure and ground state.", "The magnetic order is undecided, since the lowest states are too close to rank with confidence.", "The gap depends on the order: in r²SCAN+U and on the same k-points, another state, with opposed spins and no net moment, has a gap that is 0.09 eV wider."]}, "run_times": {"this_property": ["r²SCAN+U finite-difference Γ-point phonons with their ground state (10 atoms, 200 k-points, spin-polarised): 3.6 min on 16 vCPUs (Intel Xeon).", "r²SCAN+U single point with Berry-phase polarisation, 11 runs (10 atoms, 8×8×8 k-mesh, spin-polarised): 6 to 82 s each on 16 vCPUs, summing to 10 min.", "HSE06 single point (10 atoms, 81 k-points, spin-polarised): 15 min on 16 vCPUs (Intel Xeon).", "HSE06 DFPT permittivity and Born charges with their ground state (10 atoms, 81 k-points, further k-points of its own for the field's response, spin-polarised): 87 s on 32 vCPUs (Intel Xeon).", "Together these used 8.3 vCPU-hours."]}}